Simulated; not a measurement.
{"film": "amorphous In–Ga–Zn oxide (In:Ga:Zn = 1:4:1)", "defect": "an oxygen vacancy", "series": "Oxygen vacancies in amorphous In–Ga–Zn oxide (In:Ga:Zn = 1:4:1), from site to site", "method": "Plane-wave PAW DFT in our DFT code, at the one k-point (¼, ¼, ¼) and at the film's own fixed lattice. r²SCAN found the structures, with the middle of a smooth cutoff at 330 eV in the searches and then at 540 eV. HSE06, DD-PBE0 and HISS are single points at those structures, at 510 eV. DD-PBE0 has 1/ε∞ = 0.294 of exact exchange, by the film's calculated ε∞, and HISS is a double range-separated hybrid. An even number of electrons was relaxed without spin, and then tested for a lower magnetic state in r²SCAN, but in the hybrids only at saddles with a narrow gap. \"HSE06, relaxed\" is no single point, but has each structure converged again in HSE06. At each charge DFT relaxed starting structures about the site, and for a full shell that stayed there a learned potential proposed more. The lowest form at the site was taken, which needn't be the lowest in the cell. Where hops were searched, it then settled, step by step, into any lower minimum that it reaches with its electrons kept, either over less than 0.2 eV or, if that minimum is no hop away, by a way no higher than its lowest hop. Values are for the settled form unless they say otherwise. A vacancy lies at that O site of the perfect film which is left over when all O are matched to those by the least movement, so it can move while trapped electrons stay on some of the same metals. An ionised one often settles at another site, and its main level then includes that move. Annealing, which wasn't done, would let an ionised one find lower sites and the glass close up further about it, and so raise its levels. A formation energy has the Fermi level at the conduction edge, counts O from ½O₂ and H from ½H₂ at rest, and has Kumagai and Oba's correction for a charge's images. A level (q/q′) is the Fermi level at which those charges tie. Levels are counted from the same method's conduction edge in the perfect cell, with its atoms at rest, so a negative one is in the gap and a positive one in the band. That edge is at Γ, from a 2×2×2 mesh. Electrons that spread over more than a quarter of the atoms are the band's, and give no value. Atoms' shares and charges, lengths and harmonic wavenumbers are r²SCAN's. A free energy adds the ideal gas and three modes for each atom that comes or goes, and no other change in the film's vibrations or edges. To see whether the glass itself had relaxed, each full shell's form was undone, with any missing O put back in the best of up to 25 holes. A form one hop away wasn't, and may include such a gain. It's the end of one of the lowest few hops, and others may end lower. In, Ga and Zn count as bonded to O within 2.65, 2.35 and 2.5 Å, and to H within 2.45, 2.2 and 2.25. A bond to O is broken or made if it passes that by 0.15 Å on both sides. Coordinates are in Å from the O, the vacant site, the H or the middle of two H.", "film's_making": "The film is modelled by 8 cubic, periodic and stoichiometric cells of 174 atoms, with no surface and no hydrogen of their own. A learned potential cooled each from a melt, at 10 K/ps from 1,900 to 700 K, at no pressure. r²SCAN relaxed the cells to zero pressure, though a cube keeps a shear stress of about 1 GPa, and aged them: it put a vacancy (neutral, and +2) or a proton at each O, or a hydride beside each metal atom, relaxed, undid that and relaxed again, and kept any form that was over 0.04 eV lower with no O–O or metal–metal bond. A wider search can still find lower ones. A sputtered or ALD film isn't made so, and its structure may differ.", "known_errors": "At 34 sites r²SCAN's search was repeated with twice the effort and another seed. Of their 60 forms, 49 kept their energy within 0.05 eV. Seven came out lower, by up to 0.4 eV (about 30% of r²SCAN's gap), and four higher, by up to 0.75. Forms in five compositions were relaxed again in cells eight times as large, in r²SCAN at the lower cutoff and with no new search. Some bare vacancies then gave their electrons to the band, and fell by 0.4 to 1.5 eV (30% of r²SCAN's gap or more), so the small cell can hold forms that a film wouldn't. They were all three neutral ones whose filled level lay within 0.3 eV of the conduction edge, three of 13 from there to 0.7, and seven of nine at +1 within 0.6, but none of 13 deeper forms. With electrons kept at the defect, 39 levels moved by 0.05 eV (root mean square; 4% of that gap), and 81 formation energies by 0.06, but 20 others, in which more than five atoms move over 0.5 Å, by 0.18 (15%). At the same structures, 16 r²SCAN levels differed in VASP by 0.04 eV, and 40 formation energies by 0.07 (root mean squares; 3 and 5% of the gap). From each method's conduction edge, 29 levels lay on average 0.57 eV higher in r²SCAN than in the RPA with G₀W₀'s edge, and 0.40 higher in HSE06 (19 and 14% of G₀W₀'s gap). DD-PBE0's and HISS's differed from the RPA's by 2 and 5% of it (root mean squares), though their gaps are 17% wider. Where the ionised vacancy barely stays at its site, how far it settles depends on the search. ", "lab_check": "We found no measured thermodynamic level or formation energy of this defect in an amorphous film, so those and their trends with composition are unchecked. In crystalline ZnO, each method makes the vacancy deep, with no stable +1 charge, as is observed. Its filled level's depth there was 32% (1.0 eV) less than its absorption peak's energy in HSE06, which misses our bar of 0.8 eV, and 9 to 11% less in DD-PBE0 and HISS. With no bar set, 53 neutral vacancies' filled levels in amorphous InGaZnO₄ were compared with the mean optical depths of states in two sorts of transistor, which were put down to vacancies only by comparison with DFT. On average HSE06's were 17 and 31% too shallow, DD-PBE0's 36 and 13% too deep, and HISS's within 15%. HSE06's gap of amorphous InGaZnO₄ is 21% under measured ones, and DD-PBE0's and HISS's are 8 to 9% over.", "cell": {"atoms": "In12 Ga48 Zn12 O102", "side_Å": 12.89, "film's_density_g/cm³": 5.53}, "site": "cell 7, site 170 (Ga2Zn), an O that was chosen at random, apart from its cell's others", "that_O_in_the_perfect_film": {"its_metals_(and_how_many_O_each_has)": "Ga at 1.82 Å (4 O), Ga at 1.83 Å (4 O), Zn at 2.02 Å (5 O)", "Bader_charge_e": -1.3, "electron's_potential_energy_over_the_mean_at_O_eV": -0.06, "atoms_within_3.5_Å_xyz": "O 0.00 0.00 0.00; Ga 1.54 0.41 -0.87; Ga -1.34 1.19 0.35; Zn -0.19 -1.83 0.85; O 1.33 -1.19 2.13; O -1.69 -2.28 -0.55; O 1.06 0.91 -2.62; O -1.49 2.37 -1.07; O -3.03 0.56 -0.08; O 2.89 -0.88 -0.64; O -1.46 1.86 2.05; O 2.46 2.00 -0.62; O 0.98 -3.29 0.05; O 0.41 -2.02 -2.79"}, "cell's_gap_eV": {"r²SCAN": 1.79, "HSE06": 2.99, "DD-PBE0": 4.14, "HISS": 3.94, "HSE06, relaxed": 3.04}, "calculated_static_permittivity_in_the_correction": 11.9, "charges": [{"charge": "+2", "starting_structures": "28, of which 4 went to another place or bonding", "film's_change": {"furthest_move": "O by 1.91 Å", "move_over_0.5_Å": "7 O, 4 Ga and 1 In", "bonds_broken": "1 In–O, 5 Ga–O and 1 Zn–O", "bonds_made": "1 In–O and 3 Ga–O"}, "atoms_within_3.5_Å_xyz": "O 1.23 -1.45 -0.48; Zn -0.15 -1.77 0.88; Ga 2.10 0.15 -1.05; O 1.30 -1.03 2.08; O -1.13 2.24 -0.98; O -2.76 0.18 -0.46; Ga -2.33 1.82 0.34; O -1.52 -2.50 -0.57; O 1.38 0.71 -2.65; O 2.52 1.92 -0.55; O -1.67 1.97 2.01", "formation_energy_eV": {"r²SCAN": 5.17, "HSE06": 5.38, "DD-PBE0": 6.36, "HISS": 6.31, "HSE06, relaxed": 5.42}, "of_which_the_images'_correction_in_r²SCAN_eV": 0.38, "a_lower_form_one_hop_away": {"hop": "the vacancy moves", "barrier_in_r²SCAN_eV": 1.1, "formation_energy_eV": {"r²SCAN": 4.01, "HSE06": 4.27, "DD-PBE0": 5.32, "HISS": 5.37, "HSE06, relaxed": 4.3}}}, {"charge": "+1", "starting_structures": "7, of which 1 gave electrons to the conduction band", "trapped_electrons": {"of_the_highest_filled_level": "Ga with 3 O has 30% (and gains 0.49 e), Zn with 4 O has 18% (and gains 0.19 e)", "closest_of_those_metals": "Ga–Zn at 2.81 Å, against 3.27 in the perfect film"}, "film's_change": {"furthest_move": "O by 1.90 Å", "move_over_0.5_Å": "6 O, 4 Ga and 1 In", "bonds_broken": "1 In–O and 5 Ga–O", "bonds_made": "1 In–O and 2 Ga–O"}, "trapped_electrons'_Kohn–Sham_level_eV": {"r²SCAN": -1.09, "HSE06": -1.78, "DD-PBE0": -2.83, "HISS": -2.46, "HSE06, relaxed": -1.74}, "formation_energy_eV": {"r²SCAN": 5.15, "HSE06": 5.22, "DD-PBE0": 5.74, "HISS": 5.83, "HSE06, relaxed": 5.24}, "of_which_the_images'_correction_in_r²SCAN_eV": 0.1}, {"charge": "0", "starting_structures": "27", "trapped_electrons": {"of_the_highest_filled_level": "Ga with 3 O has 17% (and gains 0.64 e), Ga with 3 O has 15% (and gains 0.59 e)", "closest_of_those_metals": "Ga–Ga at 2.59 Å, against 3.23 in the perfect film"}, "film's_change": {"furthest_move": "O by 1.14 Å", "move_over_0.5_Å": "1 O", "bonds_broken": "1 In–O"}, "atoms_within_3.5_Å_xyz": "Ga -1.03 1.11 0.23; Ga 1.31 0.50 -0.70; Zn -0.23 -2.00 0.90; O 1.17 -1.13 2.01; O -1.63 -2.24 -0.51; O -2.78 0.52 -0.17; O 0.89 0.89 -2.56; O 2.77 -0.78 -0.59; O -1.34 1.77 1.96; O -1.48 2.44 -1.05; O 2.45 2.01 -0.68; O 0.99 -3.31 0.02; O 0.41 -2.01 -2.80", "trapped_electrons'_Kohn–Sham_level_eV": {"r²SCAN": -1.82, "HSE06": -2.6, "DD-PBE0": -3.64, "HISS": -3.29, "HSE06, relaxed": -2.6}, "formation_energy_eV": {"r²SCAN": 3.91, "HSE06": 3.8, "DD-PBE0": 3.9, "HISS": 4.28, "HSE06, relaxed": 3.79}}], "level_(+2/0)_from_the_conduction_edge_eV": {"r²SCAN": -0.63, "HSE06": -0.79, "DD-PBE0": -1.23, "HISS": -1.02, "HSE06, relaxed": -0.81}, "that_level_with_the_lower_forms_one_hop_away_eV": {"r²SCAN": -0.05, "HSE06": -0.24, "DD-PBE0": -0.71, "HISS": -0.55, "HSE06, relaxed": -0.26}, "stable_charge_at_the_conduction_edge,_before_any_hop": {"r²SCAN": "0", "HSE06": "0", "DD-PBE0": "0", "HISS": "0", "HSE06, relaxed": "0"}, "those_methods_agree_on_it": true, "levels_with_every_charge_at_the_chosen_site_eV": {"(+2/+1)": {"r²SCAN": -0.02, "HSE06": -0.16, "DD-PBE0": -0.62, "HISS": -0.48, "HSE06, relaxed": -0.18}, "(+1/0)": {"r²SCAN": -1.24, "HSE06": -1.42, "DD-PBE0": -1.84, "HISS": -1.55, "HSE06, relaxed": -1.44}}, "correlation_energy_U_there,_the_second_electron's_level_less_the_first's_eV": {"r²SCAN": -1.22, "HSE06": -1.26, "DD-PBE0": -1.22, "HISS": -1.07, "HSE06, relaxed": -1.26}, "note_on_the_runs": "A run of rough relaxations has up to four, with the time of all and the steps of the longest.", "run_times": ["rough r²SCAN relaxations of a search, in our DFT code, 22 runs (173 to 174 atoms): 42 to 644 s each on 8 vCPUs (AMD EPYC).", "relaxations with a learned potential, and not DFT, 2 runs (173 atoms): 3 s each on one shared H100.", "rough r²SCAN relaxations of a search, in our DFT code, 8 runs (173 to 174 atoms): 98 to 479 s each on 4 vCPUs (AMD EPYC, Intel Xeon).", "r²SCAN relaxation and single point, in our DFT code, 4 runs (173 to 174 atoms): 176 to 1,071 s each on 8 vCPUs (AMD EPYC, Intel Xeon).", "single points in HSE06, DD-PBE0, HISS, with the search for lower states, in our DFT code, 3 runs (173 atoms): 43 to 130 s each on one H100.", "HSE06 relaxation and single point, in our DFT code, 3 runs (173 atoms): 23 to 71 s each on one H100.", "the molecule O₂ in each method, in our DFT code (2 atoms): 68 s on one H200.", "r²SCAN force constants by finite differences, in our DFT code (174 atoms): 170 s on 8 vCPUs (AMD EPYC).", "rough r²SCAN relaxations of a search, in our DFT code (174 atoms): 8 s on one H200.", "r²SCAN relaxation and single point, in our DFT code (174 atoms): 13 s on one H200.", "single points in HSE06, DD-PBE0, HISS, with the search for lower states, in our DFT code (174 atoms): 37 s on one H200.", "HSE06 relaxation and single point, in our DFT code (174 atoms): 23 s on one H200.", "single points in r²SCAN, HSE06, DD-PBE0, HISS, with the search for lower states, in our DFT code (174 atoms): 114 s on one H200.", "single points in HSE06, with the search for lower states, in our DFT code (174 atoms): 35 s on one H200."]}